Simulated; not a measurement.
{"formula": "V2Cr3Ge", "space_group": "P6_3/mmc", "property": "optical response and colour of a metal", "method": {"name": "r²SCAN", "program": "dft", "known_error": "In our tests on 21 metals, its reflectance near 633 nm missed the measured one by 4 percentage points in the median, but by 19 to 28 in copper, TiN and AuAl₂, and in an earlier test by 38 in VN."}, "notes": ["The spectrum is that of independent particles, without local fields or spin–orbit coupling. The free electrons' damping isn't calculated, but taken as 0.1 eV. The transitions between bands are smeared by 0.1 eV, and their lifetimes, which would smooth peaks and dips, are left out.", "A reflectance is a flat surface's at normal incidence, and the colour is that of its mirror reflection in daylight. They and ε are means over polarisations. The film is free-standing and has that mean ε, and the sunlight is AM1.5G. The sphere is far smaller than the wavelength, and a value for a range is a mean over photon energy. The dip is the lowest clear local minimum from 390 to 750 nm, and its place is only rough.", "The lowest plasmon is taken as the first energy at which ε₁ rises through zero with an ε₂ under 2, or under 5 if that zero is sharp. The strongest peak of energy loss can lie far higher. Over 8 eV ε₁ often grazes zero, so the plasmon can be many eV wide, and another zero could have counted. Its energy hasn't been tested against measurement.", "The remaining notes are on the crystal's structure and ground state.", "r²SCAN puts the magnetic metals Cr, Fe and Co too low in energy beside many of their compounds, so one that has been made can seem unstable, most of all where that element is among its competing phases."], "structure": {"cell": {"a": 4.699, "c": 7.94}, "sites": [["V", "4f", "1/3", "2/3", 0.0658], ["Cr", "6h", 0.8247, 0.6494, 0.25], ["Ge", "2a", 0, 0, 0]], "relaxed_in": "r²SCAN", "starting_structure": "a guess, made by putting other elements into a known structure and scaling its cell"}, "values": {"unscreened_plasma_energy_of_free_electrons_eV": 2.51, "polarisation_of_plasmon_and_onset": "none, as they are those of the mean ε", "lowest_plasmon_eV": 21.0, "interband_onset_eV": null, "reflectance_percent": {"450 nm": 63, "550 nm": 60, "633 nm": 60, "650 nm": 61}, "permittivity_at_633_nm": {"ε1": 3.0, "ε2": 33}, "dip_in_reflectance": {"wavelength_nm": 580, "reflectance_percent": 59}, "interband_ε2": {"0.5 eV": 75, "0.75 eV": 56, "1 eV": 60, "1.25 eV": 53, "1.5 eV": 45, "2 eV": 32, "3 eV": 24, "5 eV": 9.0}, "colour_CIELAB": {"L*": 82, "a*": 1, "b*": -2, "C*": 2}, "sunlight_absorbed_by_an_opaque_piece_percent": 37, "daylight_through_a_10_nm_film_percent": 13, "width_of_hyperbolic_range_eV": 0.0, "absorption_of_a_small_sphere_in_water_um2_per_um3": {"400 to 700 nm": 8.7, "700 to 1350 nm": 2.9}, "mean_interband_ε2_from_800_to_2500_nm": 56}, "ground_state": {"method": "r²SCAN", "program": "dft", "energy_above_hull_meV_per_atom": 219, "magnetic_order": "none"}, "notes_on_the_results": {"notes": ["The mean ε₁ first rises through zero at 0.24 eV, but with an ε₂ of 147 that is too damped to count as a plasmon. The lowest zero that is sharp, or has little loss, is the plasmon at 21.00 eV.", "The mean ε₂ of the transitions between bands is already over 1 at 0.3 eV, the lowest energy that is looked at, so no onset is given. A clear window, in which it stays under 1 just above the plasmon, is looked for only where the plasmon lies under 5 eV.", "At 633 nm, by axis, ε is 4.8 + 36i across c and −0.76 + 28i along c.", "The absorption of a small sphere of it in water has no strong, clear peak between 0.5 and 5 eV, but rises to 58 μm² per μm³ by 5 eV. The sphere's plasmon needs ε₁ near −3.5 and a small ε₂.", "From 1.26 eV to 1.99 eV, ε₁ is negative for one polarisation and positive for another, and that is the widest of several such stretches. But to count as hyperbolic it has to be larger in size than ε₂ in both, and no such range is 0.05 eV wide. Within that stretch it comes nearest at 1.52 eV, where ε is 5.9 + 46i across c and −4.2 + 41i along c."]}, "run_times": {"this_property": ["r²SCAN single point with independent-particle optics (12 atoms, 486 k-points, 182 bands, k·p interpolation between the k-points): 2.6 min on 4 vCPUs (AMD EPYC)."]}}